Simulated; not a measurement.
{"series": "Exchange of F in WOF4 with a co-reactant, in the gas", "what_changes": "the co-reactant", "about": "These values are gathered from the members' own records, and the series may have further members that aren't given here. A pair of members is compared in the methods that have both. The methods disagree on it if two put it in opposite orders, each by more than any stated margin, and it's otherwise too close to tell if one is within that margin. Signs are counted likewise. A percentage is null where the mean size is within the margin. Agreement between methods doesn't show that they're right.", "quantities": [{"quantity": "the reaction's enthalpy at 298 K, in kJ/mol", "methods_and_checks": ["Single points, in Gaussian bases, on PBE0-D3(BJ) structures, with shared vibrational and spin–orbit terms. CCSD(T) is in a triple-zeta basis, with MP2's correction to quadruple zeta. A member may never have been made. The check that follows covers only the members that are marked as within it. On 30 measured exchange enthalpies (nearly all the mean, per ligand, of replacing all of a centre's halides, methyls or hydrides with HF or water), ωB97M-V is off by a mean of 5 kJ/mol (11%), and passes the marks that were set beforehand."], "members": [{"member": "H2, which leaves H on the centre and gives H–F", "ωB97M-V": 118.1, "PBE0-D3(BJ)": 114.5, "r²SCAN-D4": 137.7, "ωB97M(2)": 120.5, "CCSD(T)": 120.2}, {"member": "SiH4, which leaves H on the centre and gives SiH3–F", "ωB97M-V": 8.0, "PBE0-D3(BJ)": 14.5, "r²SCAN-D4": 23.5, "ωB97M(2)": 11.0, "CCSD(T)": 8.6}, {"member": "NH3, which leaves NH2 on the centre and gives H–F", "ωB97M-V": 54.6, "PBE0-D3(BJ)": 51.6, "r²SCAN-D4": 63.3, "ωB97M(2)": 53.9, "CCSD(T)": 51.8}], "agreement": {"margin": 4.0, "all methods": {"on_each_member's_sign": {"agree": 3, "disagree": 0}, "on_each_pair's_order": {"agree": 3, "disagree": 0}}, "PBE0-D3(BJ) against ωB97M-V": {"on_each_member's_sign": {"agree": 3, "disagree": 0}, "on_each_pair's_order": {"agree": 3, "disagree": 0}, "mean_difference": -0.0333, "mean_absolute_difference_as_percent_of_the_mean_size": 7.2, "mean_absolute_difference_in_changes_between_members_as_percent_of_their_mean_size": 9.2}, "r²SCAN-D4 against ωB97M-V": {"on_each_member's_sign": {"agree": 3, "disagree": 0}, "on_each_pair's_order": {"agree": 3, "disagree": 0}, "mean_difference": 14.6, "mean_absolute_difference_as_percent_of_the_mean_size": 24.2, "mean_absolute_difference_in_changes_between_members_as_percent_of_their_mean_size": 9.9}, "ωB97M(2) against ωB97M-V": {"on_each_member's_sign": {"agree": 3, "disagree": 0}, "on_each_pair's_order": {"agree": 3, "disagree": 0}, "mean_difference": 1.57, "mean_absolute_difference_as_percent_of_the_mean_size": 3.4, "mean_absolute_difference_in_changes_between_members_as_percent_of_their_mean_size": 3.4}, "CCSD(T) against ωB97M-V": {"on_each_member's_sign": {"agree": 3, "disagree": 0}, "on_each_pair's_order": {"agree": 3, "disagree": 0}, "mean_difference": -0.0333, "mean_absolute_difference_as_percent_of_the_mean_size": 3.0, "mean_absolute_difference_in_changes_between_members_as_percent_of_their_mean_size": 4.5}}}, {"quantity": "the saddle point's enthalpy over the separate reactants at 298 K, in kJ/mol", "methods_and_checks": ["Single points, in Gaussian bases, on PBE0-D3(BJ) structures, with shared vibrational and spin–orbit terms. CCSD(T) is in a triple-zeta basis, with MP2's correction to quadruple zeta. A member may never have been made. The check that follows covers only the members that are marked as within it. A check on 9 measured activation energies (of β-hydride elimination from alkyls of B, Al and Ga, and of the decay of SiH4, Si2H6 and GeH4) missed its marks, as only 5 gave a saddle in PBE0. With ωB97M-V added for such saddles, 9 of the same cases give one, and ωB97M-V is off by a mean of 10 kJ/mol (6.3%), and most on Si2H6, whose saddle lies under its products. Its changes between like molecules are 83% off, and too few are clear for a verdict. Any complex of the two reactants isn't calculated here. Where a Lewis acid meets a base such as NH3 or H2O, the barrier from their complex can be higher by 100 kJ/mol or more."], "members": [{"member": "H2, which leaves H on the centre and gives H–F", "ωB97M-V": 163.7, "PBE0-D3(BJ)": 154.6, "r²SCAN-D4": 157.1, "ωB97M(2)": 160.5, "CCSD(T)": 164.4}, {"member": "SiH4, which leaves H on the centre and gives SiH3–F", "ωB97M-V": 98.2, "PBE0-D3(BJ)": 96.3, "r²SCAN-D4": 94.8, "ωB97M(2)": 96.1, "CCSD(T)": 97.6}, {"member": "NH3, which leaves NH2 on the centre and gives H–F", "ωB97M-V": 75.8, "PBE0-D3(BJ)": 72.0, "r²SCAN-D4": 72.6, "ωB97M(2)": 71.8, "CCSD(T)": 71.1}], "agreement": {"margin": 4.0, "all methods": {"on_each_member's_sign": {"agree": 3, "disagree": 0}, "on_each_pair's_order": {"agree": 3, "disagree": 0}}, "PBE0-D3(BJ) against ωB97M-V": {"on_each_member's_sign": {"agree": 3, "disagree": 0}, "on_each_pair's_order": {"agree": 3, "disagree": 0}, "mean_difference": -4.93, "mean_absolute_difference_as_percent_of_the_mean_size": 4.4, "mean_absolute_difference_in_changes_between_members_as_percent_of_their_mean_size": 8.2}, "r²SCAN-D4 against ωB97M-V": {"on_each_member's_sign": {"agree": 3, "disagree": 0}, "on_each_pair's_order": {"agree": 3, "disagree": 0}, "mean_difference": -4.4, "mean_absolute_difference_as_percent_of_the_mean_size": 3.9, "mean_absolute_difference_in_changes_between_members_as_percent_of_their_mean_size": 3.9}, "ωB97M(2) against ωB97M-V": {"on_each_member's_sign": {"agree": 3, "disagree": 0}, "on_each_pair's_order": {"agree": 3, "disagree": 0}, "mean_difference": -3.1, "mean_absolute_difference_as_percent_of_the_mean_size": 2.8, "mean_absolute_difference_in_changes_between_members_as_percent_of_their_mean_size": 2.2}, "CCSD(T) against ωB97M-V": {"on_each_member's_sign": {"agree": 3, "disagree": 0}, "on_each_pair's_order": {"agree": 3, "disagree": 0}, "mean_difference": -1.53, "mean_absolute_difference_as_percent_of_the_mean_size": 1.8, "mean_absolute_difference_in_changes_between_members_as_percent_of_their_mean_size": 6.1}}}]}